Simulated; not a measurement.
{"material": "amorphous Sn₇₅Ga₁₇In₈ oxide", "family": "amorphous oxide semiconductors", "design": {"base": "Sn", "second": "In", "second_percent": 8, "third": "Ga", "third_percent": 17, "fourth": null, "fourth_percent": 0}, "nominal_atomic_percent": {"Ga": 5.91, "In": 2.78, "O": 65.22, "Sn": 26.09}, "method": "The learned potential PET-MAD-S 1.6 cooled 6 melts of about 100 atoms (starting temperature 3300 to 3700 K) at 72 to 82 K/ps, with its pressure corrected to DFT's, to 45% of their starting temperature, and then to 300 K in a few ps. r²SCAN+rVV10 then relaxed each glass's atoms and volume at 0 K. Springs kept the hot anions from pairing. So fast a quench leaves more disorder than a real glass has, and the composition may really crystallise or unmix. VASP then calculated the cells in r²SCAN+rVV10 at one k-point, without spin. A cell counts as relaxed if no force is over 0.15 eV/Å. A learned potential proposes how the ions follow a strain or a field, and directions in which it slides are pinned. That can leave one cell's modulus a fifth too high. The moduli are Voigt's averages, an upper bound. Neighbours are counted within 1.32 times the cation's usual distance to its three nearest anions, and their means are over the cations. The mean bond length averages each kind of bond's median. The formation energy is from the elements' crystals and molecules, whose runs had their own cutoff and k-meshes, with no correction. The electrons' responses are plain r²SCAN's. ε∞ is from our DFT code, by perturbation theory on a 3×3×3 mesh, with the cells as VASP had relaxed them. The ions' part of κ is VASP's, with Born charges from a finite field at one k-point. The spectrum is VASP's, of independent electrons on a 3×3×3 mesh, with the empty bands raised by HSE06's shift. Tauc's line is fitted where α is 30,000 to 200,000 per cm, and no gap is given where it ends well below the cells' lowest transitions. The index is at 633 nm, from our DFT code's ε∞, with that spectrum's dispersion.", "check_against_measurements": {"summary": "Against measurements on dense films and bulk glasses of oxides and oxynitrides, this method's mean error, and its root-mean-square error in a change, were: density 1% low and 5% (45 cases); Young's modulus 18% low and 21% (29 cases); index 1% high and 3% (34 cases); dielectric constant κ 3% low and 37% (76 cases); Tauc gap 13% low and 23% (31 cases, and 1 with no value). Over amorphous materials of all sorts, they were 1% high and 2% for 50 bond lengths, and 1% high and 13% for 53 coordination numbers. No formation energy or thermal conductivity was compared. Those cases had ε∞ from VASP's finite field at one k-point, so the index and κ with our DFT code's ε∞ haven't been compared with measurements.", "properties": {"density": {"bar": "met", "least_change_taken_as_resolved": "12%"}, "Young's modulus": {"bar": "missed, with an error in a change of 21% (23% among films), against a bar of 11% and 64% for predicting no change", "least_change_taken_as_resolved": "26%"}, "refractive index": {"bar": "missed, with an error in a change of 4.1% among films, against a bar of 3.5% and 19% for predicting no change", "least_change_taken_as_resolved": "7%"}, "dielectric constant κ": {"bar": "missed, with an error in a change of 37% (45% among films), against a bar of 15% and 90% for predicting no change", "least_change_taken_as_resolved": "57%"}, "mean bond length": {"bar": "missed, with an error in a change of 2.7% among films, against a bar of 2% and 22% for predicting no change", "least_change_taken_as_resolved": "4%"}, "mean coordination number": {"bar": "missed, with an error in a change of 13% (15% among films), against a bar of 10% and 69% for predicting no change", "least_change_taken_as_resolved": "17%"}}}, "density_g_per_cm3": {"mean": 6.268, "standard_error": 0.108, "cells": 6}, "youngs_modulus_gpa": {"mean": 124.503, "standard_error": 12.068, "cells": 6}, "refractive_index": {"mean": 2.078, "standard_error": 0.019, "cells": 4}, "static_dielectric_constant": {"mean": 13.371, "standard_error": 0.236, "cells": 4}, "tauc_gap_ev": {"mean": 2.348, "standard_error": 0.027, "cells": 4}, "mean_coordination": {"mean": 5.659, "standard_error": 0.05, "cells": 6}, "mean_bond_length_angstrom": {"mean": 2.053, "standard_error": 0.004, "cells": 6}, "formation_energy_ev_per_atom": {"mean": -1.772, "standard_error": 0.013, "cells": 6}, "reuss_lower_bound_on_youngs_modulus_gpa": 115.422, "neighbours": {"Ga": {"O": {"number": 4.657, "median_distance_angstrom": 1.896}}, "In": {"O": {"number": 5.824, "median_distance_angstrom": 2.166}}, "O": {"Ga": {"number": 0.418, "median_distance_angstrom": 1.896}, "In": {"number": 0.254, "median_distance_angstrom": 2.166}, "Sn": {"number": 2.346, "median_distance_angstrom": 2.068}}, "Sn": {"O": {"number": 5.865, "median_distance_angstrom": 2.068}}}, "spectrum": {"note": "Near and below the gap it includes the defect states that so fast a quench leaves.", "photon_energy_ev": [1.3, 1.8, 2.3, 2.8, 3.3, 3.8, 4.3, 4.8, 5.3], "epsilon_2": [0.0, 0.0, 0.03, 0.122, 0.373, 0.682, 1.035, 1.275, 1.507]}, "notes_on_the_results": {"remarks": ["HSE06's highest filled and lowest empty levels at Γ, which may be a defect's, lie 2.07, 2.30, 2.31, 2.13 eV apart in the cells. It puts the six levels on each side of the gap 1.12 eV further apart, on average, than r²SCAN does.", "Tauc's line is fitted to the cells' mean r²SCAN spectrum of independent electrons, raised by that much, where α is 30,000 to 200,000 cm⁻¹. α first reaches 10,000 cm⁻¹ at 2.95 eV and 100,000 cm⁻¹ at 4.30 eV.", "The cells' own indices are 2.130, 2.073, 2.038, 2.072, and those cells' mean density is 6.162 g/cm³."]}, "run_times": ["r²SCAN response to a field in our DFT code, 4 runs (98 to 103 atoms): 29 to 32 s each on one H100."]}